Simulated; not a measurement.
{"material": "amorphous Mg₀.₇Si₀.₃O₁.₃ on GaN", "family": "amorphous insulators on GaN and silicon carbide", "design": {"channel": "GaN", "host": "Mg", "guest": "Si", "share": 0.3, "nitrogen": 0}, "what": "band alignment of amorphous Mg₀.₇Si₀.₃O₁.₃ on GaN(0001)", "method": "The line-up is the mean of 10 stacks in r²SCAN, and the insulator's edges are the median of 6 vibrating cells in dielectric-dependent PBE0. All were quenched with the learned potential PET-MAD. The channel's edges are HSE06's, with spin–orbit coupling. The code is our DFT code, but for the channel's lattice and spin–orbit shift and the permittivity, which are VASP's. The interfaces are abrupt, with no interlayer. A stack has a gap if r²SCAN gives it over 0.3 eV at its one k-point. The others are averaged in, and the barriers are unsound if they are the majority. The optical permittivity is from r²SCAN in VASP.", "check_against_measurements": {"summary": "Barriers for holes were compared with 18 photoemission values from three groups, mostly of simple oxides on GaN. A change of insulator within one group's values was 0.63 eV off, against 1.03 eV for predicting no change, but among the metal oxides alone it was hardly better than predicting no change. Barriers for electrons failed the same check (1.6 eV off, no better than no change), and oxynitrides, the interface's own dipole and the other properties are unchecked.", "properties": {"barrier for holes": {"bar": "missed, with an error in a change of 0.63 eV, where 0.5 was allowed and predicting no change gives 1.03", "least_change_taken_as_resolved": "0.65 eV"}}, "failed": {"barrier for electrons": "an error in a change of 1.63 eV, against a bar of 0.50 and 1.60 for predicting no change"}}, "known_limit": "Against 12 measured cases on GaN and SiC, ten of this method's conduction edges were within about 0.8 eV, as often high as low. MgO's was about 3 eV too low, and that of an oxide of Al and Ti 1.5 eV too high. So a change in the barrier for electrons between insulators was no better than predicting none.", "caveats": ["By our own rule, a cell is partly crystallised if its cations' strongest Bragg peak is over half a perfect crystal's. Glassy ones have 0.15 to 0.4 of it, and some lie between.", "The hybrid's gaps of these glasses can miss those of real films by about 2 eV either way. Silica's is 9.9 eV against a measured 8.9 (Afanas'ev and Stesmans, 2000), and MgO's barriers on GaN are 2.3 eV for holes and 0.1 for electrons, against a measured 1.2 and 2.8 (Supardan and colleagues, 2019)."], "why_null": "On GaN, this method put the conduction edge about 3 eV too low for MgO, and 1.5 eV too high for an oxide of Al and Ti, so it gives no barrier for electrons for insulators like those.", "against_photoemission": "This very pair wasn't compared. In the check's MgO on GaN, the insulator's conduction edge over the channel's valence edge is 2.91 eV below one group's measured value, and the barrier for holes is 1.12 eV above one group's measured value. This design may miss by another amount.", "percent_of_stacks_with_a_gap": 100.0, "channel_gap_ev": 3.154, "values": {"electron_barrier_ev": null, "hole_barrier_ev": 1.562, "insulator_gap_ev": 7.026, "density_g_cm3": 2.801, "optical_permittivity": 2.596}, "standard_errors_of_sampling": {"electron_barrier_ev": null, "hole_barrier_ev": 0.143, "insulator_gap_ev": 0.062, "density_g_cm3": 0.025, "optical_permittivity": 0.015}, "partly_crystallised_but_counted_with_the_rest": {"stacks": "0 of 10", "cells_of_the_glass": "0 of 6"}, "definitions": "The barrier for holes is the channel's valence edge less the insulator's, and that for electrons is the insulator's conduction edge less the channel's. By our own rule, the glass's valence edge passes over one filled level for every 20 anions, which in oxides usually puts it 0.2 to 0.7 eV under the highest, and with nitrogen can put it further. Its conduction edge passes over up to as many empty levels that are spread over fewer than ten atoms.", "run_times": ["r²SCAN and HSE06 on the channel's crystal in our DFT code (4 atoms): 11 s on 16 vCPUs (Intel Xeon).", "melt, quench and vibrations of the glass with PET-MAD, 6 runs (124 atoms): 2,793 to 3,827 s each on 4 vCPUs (AMD EPYC).", "r²SCAN relaxation of the glass in our DFT code, 6 runs (124 atoms): 147 to 289 s each on 16 vCPUs (AMD EPYC, Intel Xeon).", "levels of the glass in our DFT code, once with HSE06 and twice with dielectric-dependent PBE0, 6 runs (124 atoms): 283 to 440 s each on 16 vCPUs (AMD EPYC, Intel Xeon).", "melt and quench of the insulator on the channel with PET-MAD, 10 runs (308 atoms): 787 to 2,483 s each on 16 vCPUs (AMD EPYC, Intel Xeon).", "r²SCAN relaxation of the stack in our DFT code, 10 runs (398 atoms): 310 to 1,416 s each on 16 vCPUs (AMD EPYC, Intel Xeon)."]}